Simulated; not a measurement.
{"formula": "CaAgF5", "space_group": "P2_1/c", "property": "a calculation that gave no result", "of": {"calculation": "a fit to the energies of spin orders", "settings": {"transition": "Néel"}}, "method": {"name": "a fit to the energies of spin orders, for the crystal as relaxed in r²SCAN", "program": "The DFT code for the ground state"}, "notes": ["The remaining notes are on the crystal's structure and ground state.", "r²SCAN can choose the wrong magnetic order, or give one to a crystal that really has none."], "caution": "The crystal's structure or ground state is in some doubt; see the notes after the results.", "structure": {"cell": {"a": 4.628, "b": 10.921, "c": 7.879, "beta": 105.5}, "sites": [["Ag", "4e", 0.1515, 0.2346, 0.4105], ["Ca", "4e", 0.4991, 0.0134, 0.7462], ["F", "4e", 0.011, 0.5672, 0.206], ["F", "4e", 0.1615, 0.1923, 0.6678], ["F", "4e", 0.2472, 0.6796, 0.6425], ["F", "4e", 0.3325, 0.096, 1.0003], ["F", "4e", 0.5297, 0.1211, 0.4816]], "relaxed_in": "r²SCAN", "starting_structure": "a calculated one from the Materials Project"}, "ground_state": {"method": "r²SCAN", "program": "dft", "energy_above_hull_meV_per_atom": 80, "magnetic_order": "antiferromagnetic", "kind_of_order_is_decided_in_this_method": false}, "notes_on_the_results": {"notes": ["The calculation in r²SCAN gave no ordering temperature. The couplings were to be fitted to the energies of collinear orders. 14 runs were made, in cells of up to 56 atoms, of which 5 are left out, for moments that changed their sizes or directions. The k-meshes have 24 to 48 points. That leaves too few to fix the couplings, so there are no values. Spins that turn over or change size with their order don't follow a Heisenberg model.", "The remaining notes are on the crystal's structure and ground state.", "The crystal's relaxation moved far from the starting structure.", "Started from a learned potential's guess instead, DFT relaxes the crystal into another form, with space group Cmcm and 15.40 Å³ per atom, which is 20 meV per atom lower.", "Another structure of this formula, one from the Materials Project in space group P-1, lies 16 meV per atom below the crystal.", "Without a U, the gap in r²SCAN of a compound with moments on an open d shell can be several times too narrow."]}, "run_times": {"this_calculation": ["r²SCAN single point, 21 runs (spin-polarised): from 13 s (28 atoms, 48 k-points) to 81 s (56 atoms, 36 k-points) on 16 vCPUs, summing to 13 min."]}}